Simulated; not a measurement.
{"formula": "Ce3AlS6", "space_group": "Cmc2_1", "property": "band gap", "method": {"name": "HSE06, without phonons or spin–orbit coupling", "program": "dft", "known_error": "We have no test on such magnets, and in our tests on 44 magnetic insulators of 3d metals HSE06 missed the measured gap by 0.7 eV on average."}, "notes": ["Coordinates of k are in the reciprocal axes of the conventional cell.", "The remaining notes are on the crystal's structure and ground state.", "r²SCAN leaves the 4f electron of trivalent Ce at the Fermi level, which can make an insulator a metal. A partly filled 4f shell has several states in r²SCAN, and a calculation can end in one that is up to 0.1 eV per atom above the lowest.", "r²SCAN can choose the wrong magnetic order, or give one to a crystal that really has none."], "caution": "The crystal's structure or ground state is in some doubt; see the notes after the results.", "structure": {"cell": {"a": 11.071, "b": 13.804, "c": 6.659}, "sites": [["Ce", "4a", 0, 0.1038, 0], ["Ce", "8b", 0.1855, 0.398, 0.068], ["Al", "4a", 0, 0.3031, 0.6164], ["S", "4a", 0, 0.2846, 0.2798], ["S", "4a", 0, 0.4565, 0.7438], ["S", "8b", 0.161, 0.0223, 0.2847], ["S", "8b", 0.1598, 0.2374, 0.7765]], "relaxed_in": "r²SCAN", "starting_structure": "a calculated one from the Alexandria database"}, "values": {"band_gap_eV": 2.75, "gap_type": "direct", "valence_top_at": "zone-boundary point k = (0, 1, 0)", "conduction_bottom_at": "zone-boundary point k = (0, 1, 0)", "least_direct_gap_eV": 2.75}, "ground_state": {"method": "r²SCAN", "program": "dft", "energy_above_hull_meV_per_atom": 0, "band_gap_eV": 0.71, "magnetic_order": "ferromagnetic", "kind_of_order_is_decided_in_this_method": false}, "notes_on_the_results": {"notes": ["Both edges belong to the majority spin.", "The remaining notes are on the crystal's structure and ground state.", "The magnetic order is undecided, since the lowest states are too close to rank with confidence."]}, "run_times": {"this_property": ["HSE06 single point with band energies, with its SCF unconverged, 2 runs (20 atoms, 16 k-points, bands at 4 k-points, spin-polarised): 1.7 to 4.1 min each on 16 vCPUs (Intel Xeon).", "PBEsol+U single point, with its SCF unconverged, 2 runs (20 atoms, 8 k-points, spin-polarised): 9.8 to 14 min each on 4 vCPUs (Intel Xeon).", "PBEsol+U single point, 2 runs (20 atoms, 8 k-points, spin-polarised): 37 s to 18 min each on 4 vCPUs (Intel Xeon).", "PBEsol+U search for the lowest filling of the orbitals (20 atoms, 8 k-points, spin-polarised, light settings): 1.8 min on 4 vCPUs (Intel Xeon).", "HSE06 single point with band energies (20 atoms, 16 k-points, bands at 4 k-points, spin-polarised): 12 min on 32 vCPUs (Intel Xeon).", "Together these used 11 vCPU-hours."]}}